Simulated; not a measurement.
{"formula": "Ti8CrGa2", "space_group": "Immm", "property": "plasma frequency and Fermi velocity", "method": {"name": "r²SCAN", "program": "The DFT code and BoltzTraP2 26.3.1", "known_error": "In our tests on 28 metals, its plasma frequencies missed the measured ones by 13% in the median and were mostly too high, most of all in the magnets Fe and FeSn, at 1.7 and 2.6 times the measured."}, "notes": ["BoltzTraP2 interpolated the bands from 3333 irreducible k-points. The sums over the Fermi surface are at 300 K, without spin–orbit coupling, averaged over magnetic domains. The plasma frequency is Drude's, unscreened. All electrons are taken to have one mean free path λ, which isn't calculated. Correlations that make electrons heavier are left out.", "These are the figures of the magnetic order that is given, and can change much with that order.", "The remaining notes are on the crystal's structure and ground state.", "r²SCAN puts the magnetic metals Cr, Fe and Co too low in energy beside many of their compounds, so one that has been made can seem unstable, most of all where that element is among its competing phases.", "r²SCAN can give a metal moments that are too large, or that the real one lacks, and can choose the wrong order."], "caution": "The crystal's structure or ground state is in some doubt; see the notes after the results.", "structure": {"cell": {"a": 4.6, "b": 6.055, "c": 12.937}, "sites": [["Ti", "4g", 0, 0.264, 0], ["Ti", "4i", 0, 0, 0.1762], ["Ti", "8l", 0, 0.2294, 0.3675], ["Cr", "2b", 0, 0.5, 0.5], ["Ga", "4j", 0.5, 0, 0.3121]], "relaxed_in": "r²SCAN", "starting_structure": "a calculated one from the Alexandria database"}, "values": {"plasma_frequency_eV": 1.68, "rms_fermi_velocity_1e5_m_per_s": 1.56, "resistivity_times_mean_free_path_1e-16_ohm_m2": 28.7, "lowest_plasma_frequency_eV": 1.37, "highest_plasma_frequency_eV": 2.0, "resistivity_times_mean_free_path_along_best_axis_1e-16_ohm_m2": 20.7, "resistivity_times_mean_free_path_along_worst_axis_1e-16_ohm_m2": 42.7}, "ground_state": {"method": "r²SCAN", "program": "dft", "energy_above_hull_meV_per_atom": 65, "magnetic_order": "antiferromagnetic"}, "notes_on_the_results": {"notes": ["The plasma frequency is 2.00 eV along a, 1.62 along c and 1.37 along b, with a root mean square of 1.68. On their own k-mesh, these sums have 0.73 states per eV and atom at the Fermi level.", "The resistivity times λ is 20.7 × 10⁻¹⁶ Ω m² along a, 30.6 along c and 42.7 along b, with a harmonic mean of 28.7.", "The remaining notes are on the crystal's structure and ground state.", "In its magnetic order, a distortion shifts atoms by up to 0.02 Å, which is averaged out in the structure that is given."]}, "run_times": {"this_property": ["r²SCAN single point with band energies, 18 runs (22 atoms, 288 k-points, spin-polarised): from 69 s (bands at 72 k-points) to 3.3 min (bands at 320 k-points) on 16 vCPUs (AMD EPYC), summing to 39 min.", "BoltzTraP2, band interpolation and Boltzmann transport, 4 runs (22 atoms, 24 bands): from 5 s (72 irreducible k-points) to 11 s (1,171 irreducible k-points) on 4 vCPUs (AMD EPYC), summing to 27 s.", "BoltzTraP2, band interpolation and Boltzmann transport (22 atoms, 24 bands, 3,333 irreducible k-points): 45 s on 32 vCPUs (AMD EPYC).", "Together these used 11 vCPU-hours."]}}